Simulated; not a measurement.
{"formula": "Ti6NbPt5", "space_group": "P2/m", "property": "orbital make-up of the electronic states", "method": {"name": "r²SCAN, with Löwdin's projections of the states", "program": "our DFT code", "known_error": "In our tests on 61 crystals, our DFT code and VASP agreed within 0.05 eV on a centre and 1 point on a share nine times in ten, but another choice of orbitals often changes a share by 10 to 60% of itself, and typically moves a centre by 0.1 eV, or by 0.3 for an early metal's d and 0.7 for a metal's p."}, "notes": ["Our DFT code projects the states on free atoms' orbitals, made orthogonal by Löwdin's method, and our own script averages over energy, so counts and shares are approximate.", "A shell's centre is the mean energy of the middle 80% of its filled states, over all its element's atoms, and its marks are the means around their 10% and 90% points. Its count includes its share of the bonds, so a formally empty shell has one too.", "Energies are from the Fermi level, and states are counted down to −12 eV, or −17 for Ti 3d and Nb 4d. A shell may have gaps between its marks, so its centre is a mean and needn't be a level. Weight in a distant band can pull a mark far out, and the centre too.", "Densities of states are of both spins, and are converged to about 5%, except beside narrow peaks and in dips. Those at the Fermi level are averaged over about 0.1 eV, so beside a steep edge they take in its tail.", "The rest of the states lies in shells that aren't named, such as most elements' outer s, or in no orbital, as between the atoms. Most metals' empty p shells aren't projected on, so their neighbours' counts and shares take in part of that weight.", "These states are calculated without spin–orbit coupling, which would split Pt 5d.", "The remaining notes are on the crystal's structure and ground state.", "r²SCAN can give a metal moments that are too large, or that the real one lacks, and can choose the wrong order."], "values": {"filled_shells": {"Ti 3d": {"electrons_per_atom": 2.8, "centre_eV": -2.19, "lower_mark_eV": -5.2, "upper_mark_eV": -0.3}, "Nb 4d": {"electrons_per_atom": 4.6, "centre_eV": -1.59, "lower_mark_eV": -4.7, "upper_mark_eV": -0.4}, "Pt 5d": {"electrons_per_atom": 8.9, "centre_eV": -4.19, "lower_mark_eV": -5.5, "upper_mark_eV": -2.3}}, "states_at_the_fermi_level_per_eV_per_atom": 0.67, "mean_states_per_eV_per_atom_in_ranges_from_the_fermi_level": {"−1.5 to 0 eV": 0.89, "−0.3 to 0 eV": 0.85, "0 to 0.3 eV": 0.59, "0 to 1.5 eV": 1.16}, "shares_at_the_fermi_level_percent": {"Ti 3d": 58, "Pt 5d": 15, "Nb 4d": 9, "the rest": 18}, "states_at_the_fermi_level_per_eV_per_atom_of_its_element": {"Ti 3d": 0.77, "Nb 4d": 0.7, "Pt 5d": 0.25}}, "structure": {"cell": {"a": 4.565, "b": 6.21, "c": 6.886, "beta": 103.65}, "sites": [["Ti", "2i", 0, 0.2497, 0], ["Ti", "4o", 0.3697, 0.2462, 0.6561], ["Nb", "1d", 0.5, 0, 0], ["Pt", "1e", 0.5, 0.5, 0], ["Pt", "2m", 0.1118, 0, 0.3209], ["Pt", "2n", 0.1035, 0.5, 0.3167]], "relaxed_in": "r²SCAN", "starting_structure": "a calculated one from the Alexandria database"}, "ground_state": {"method": "r²SCAN", "program": "our DFT code", "energy_above_hull_meV_per_atom": 59, "magnetic_order": "antiferromagnetic"}, "notes_on_the_results": {"notes": ["Within 1.5 eV of the Fermi level the density of states, per eV and atom and averaged over about 0.1 eV, is highest (1.56) at +0.90 eV. Within 1.5 eV of the Fermi level it is lowest (0.58) at +0.10 eV."]}, "run_times": {"this_property": ["Our DFT code, r²SCAN single point with density of states (24 atoms, 144 k-points, 880-point k-mesh for the density of states, spin-polarised): 6.3 min on 16 vCPUs (Intel Xeon)."]}}